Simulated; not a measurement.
{"molecule": "P(vinyl)3", "what": "The cross section and rate for the ionisation of trivinylphosphine by electrons, with its polarisability, in the gas", "formula": "C6H9P", "ligands": {"vinyl": "vinyl"}, "about": "Each species is calculated as one molecule in vacuum, in its lowest form found. Molecules are chosen to fill series, and some have never been made.", "series": ["The ions of M(vinyl)3, in the gas", "The ions of PX3, in the gas", "The ions of PH₃₋ₙ(vinyl)ₙ, in the gas", "The ions of P(vinyl)ₙ, in the gas"], "method": {"structure": "The lowest form found of the neutral, a singlet, from starts that the learned potential OrbMol-v2 proposed. It was relaxed in ωB97X-D3(BJ), in PySCF.", "cross_section": "The binary-encounter-Bethe (BEB) model of Kim and Rudd (Phys. Rev. A 50, 3954), a formula with no fitted constant, on the binding and kinetic energies of Hartree–Fock orbitals from PySCF 2.15.1. Those are in def2-TZVP. The level with the largest share (96%) of the orbital that ωB97X-D3(BJ)'s ion lacks is moved to ωB97M-V's vertical ionisation energy, as is any that lies above that, and the others keep Hartree–Fock's energies, which are often too deep. The rates depend strongly on those levels, so they're rougher than the peak. It's the total over all the ions that a collision gives, but leaves out excitation followed by autoionisation. Orbitals of like energies are listed together. Atoms beyond Ne have that basis uncontracted, and SBKJC core potentials, after Huo and Kim (Chem. Phys. Lett. 319, 576). Ionisation from those cores is left out.", "on_G₀W₀'s_levels": "The same sum, on ωB97X-D3(BJ)'s orbitals in that basis, with their binding energies from PySCF's G₀W₀ (density-fitted, by analytic continuation), and with no level moved. Each estimates a band of the photoelectron spectrum, without spin–orbit coupling, though beyond about 20 eV a real band often breaks up into satellites. Levels that DFT puts deeper than 40 eV only keep DFT's energies, and are marked so. A level's make-up is Löwdin's, in the free atoms' orbitals.", "dipole_and_polarisability": "ωB97M-V without its VV10 term, in PySCF, with all electrons in x2c-TZVPPall and diffuse functions. The polarisability is the electronic part alone, from the dipole in small static fields."}, "checks_against_measurements": ["On 13 measured peak cross sections of main-group molecules (etchants, CO2 and halides of Si, Ga, Ge and Sn), BEB on Hartree–Fock's levels is off by a mean of 1.54 Å² (20.6%), and it misses the limits that were set beforehand (20% in values, 50% in their differences, and 85% of those with the right sign). Its mean signed error is -9.8%, and its largest is 3.71 Å². Its differences between related molecules are 38% off, and 10 of the 11 that are clearly not zero have the right sign. On those 13, BEB on G₀W₀'s levels is off by 22.7%, and misses the limits too. On 7 more (alcohols, oxides of nitrogen and C2H2), which are too few to judge, the two are off by 12.5% and 20.6%, or 16.1% and 19.5% with a rough value for SiMe4.", "The rates, and the cross sections away from the peak, aren't checked.", "On 240 measured photoelectron bands up to 20 eV, of 50 small closed-shell molecules with no metal (matched in order), G₀W₀ is off by a mean of 0.24 eV (1.6%) and at most 1.0 eV, which passes the limit of 3% that was set beforehand. On 58 measured first bands of closed shells, many with heavy atoms, G₀W₀ is off by a mean of 0.15 eV (1.3%) and at most 0.5 eV, which passes the limit of 3% that was set beforehand. Radicals' aren't checked.", "On 16 measured polarisabilities (of hydrides, halides, three metallocenes and OsO4), ωB97M-V is off by a mean of 0.31 Å³ (3.6%), which passes the limit of 6% that was set beforehand, as do its trends. It had no case like this one, so this counts as unchecked."], "vertical_ionisation_energy_eV": {"ωB97M-V": 8.26, "PBE0-D3(BJ)": 8.06, "r²SCAN-D4": 7.98, "B2GP-PLYP-D3(BJ)": 8.2, "CCSD(T)": 8.36}, "Hartree–Fock_orbitals_[binding_eV,kinetic_eV,electrons]": [[8.5, 23.3, 2, "moved to the ionisation energy"], [10.0, 28.3, 2], [10.6, 26.9, 2], [11.8, 22.4, 2], [12.6, 30.5, 2], [12.9, 28.8, 2], [14.9, 27.2, 2], [15.5, 33.5, 4], [16.8, 31.7, 2], [17.4, 26.0, 4], [19.2, 27.3, 2], [21.0, 34.4, 2], [21.6, 32.4, 2], [23.9, 27.7, 2], [28.1, 41.0, 4], [29.3, 34.1, 2], [305.8, 435.9, 12]], "BEB_cross_section_Å²": {"10 eV": 0.449, "12 eV": 1.41, "15 eV": 3.44, "20 eV": 7.16, "30 eV": 12.7, "50 eV": 17.1, "70 eV": 17.9, "100 eV": 17.2, "200 eV": 13.3, "500 eV": 7.7, "1000 eV": 4.63}, "its_peak": {"eV": 70, "Å²": 17.9}, "BEB_rate_coefficient_for_Maxwellian_electrons_m³_per_s": {"kT = 2 eV": {"value": 7.5e-16, "with_the_methods'_highest_and_lowest_ionisation_energies": [7.2e-16, 8.4e-16]}, "kT = 3 eV": {"value": 5e-15, "with_the_methods'_highest_and_lowest_ionisation_energies": [4.8e-15, 5.3e-15]}, "kT = 5 eV": {"value": 2.8e-14, "with_the_methods'_highest_and_lowest_ionisation_energies": [2.8e-14, 2.9e-14]}, "kT = 10 eV": {"value": 1.3e-13, "with_the_methods'_highest_and_lowest_ionisation_energies": [1.3e-13, 1.4e-13]}}, "on_G₀W₀'s_levels": {"G₀W₀_levels_[binding_eV,kinetic_eV,electrons,make-up]": [[8.4, 24.3, 2, "47% P 3p, 37% C 2p"], [9.9, 30.6, 2, "94% C 2p"], [10.5, 28.8, 2, "97% C 2p"], [11.3, 24.6, 2, "71% C 2p"], [11.7, 30.9, 2, "52% C 2p, 28% H 1s"], [12.1, 28.8, 2, "54% C 2p, 27% H 1s"], [13.9, 27.5, 2, "52% C 2p, 37% H 1s"], [14.1, 35.4, 2, "68% C 2p, 23% H 1s"], [14.4, 33.0, 2, "66% C 2p, 24% H 1s"], [15.4, 32.3, 2, "67% C 2p, 23% H 1s"], [16.0, 26.3, 4, "67% C 2p, 23% H 1s"], [17.4, 28.0, 2, "51% C 2p, 26% H 1s"], [18.8, 35.4, 2, "34% C 2s, 31% H 1s"], [19.4, 33.0, 2, "32% C 2s, 31% C 2p"], [20.9, 28.8, 2, "37% C 2p, 26% C 2s"], [24.2, 41.6, 4, "65% C 2s"], [25.0, 33.2, 2, "59% C 2s"], [279.8, 435.4, 12, "99% C 1s", "DFT's"]], "BEB_cross_section_Å²": {"10 eV": 0.383, "12 eV": 1.41, "15 eV": 3.76, "20 eV": 8.1, "30 eV": 14.3, "50 eV": 19.0, "70 eV": 19.7, "100 eV": 18.8, "200 eV": 14.5, "500 eV": 8.34, "1000 eV": 5.01}, "its_peak": {"eV": 68, "Å²": 19.7}, "BEB_rate_coefficient_for_Maxwellian_electrons_m³_per_s": {"kT = 2 eV": 7.5e-16, "kT = 3 eV": 5.3e-15, "kT = 5 eV": 3.1e-14, "kT = 10 eV": 1.5e-13}, "agreement": "Its first level, at 8.44 eV, is 2% above ωB97M-V's vertical ionisation energy. Its peak is 10% above that on Hartree–Fock's levels, and its rate at kT = 3 eV is 6% above theirs."}, "in_ωB97M-V": {"dipole_moment_D": 0.99, "mean_polarisability_Å³": 15.6}, "atoms_in_ωB97X-D3(BJ)_Å": "P 0.000 0.000 0.000; C 0.531 -1.768 -2.125; C 0.624 -1.498 -0.820; H 0.996 -2.661 -2.556; H -0.004 -1.105 -2.814; H 1.184 -2.179 -0.167; C -2.139 -0.514 1.756; C -0.888 -0.788 1.377; H -2.580 -0.979 2.644; H -2.767 0.193 1.203; H -0.286 -1.489 1.970; C -1.508 1.681 -1.586; C -1.377 0.447 -1.092; H -2.341 1.955 -2.244; H -0.782 2.467 -1.347; H -2.108 -0.334 -1.339", "run_times": ["ωB97X-D3(BJ) relaxations of a neutral species, with its vibrations, and its single points in four functionals and with spin–orbit coupling, and its ions at that structure, its Hartree–Fock orbitals and its dipole in small fields, in PySCF (16 atoms): 319 s on 8 vCPUs (AMD EPYC).", "ωB97X-D3(BJ) single points of a neutral and its cation, with the neutral's Hartree–Fock orbitals and G0W0 levels, in PySCF (16 atoms): 113 s on 4 vCPUs (AMD EPYC)."]}